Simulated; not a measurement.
{"film": "Ir", "face": "Ir(211)", "precursor": "Ir(EtCp)(cod)", "co_reactants": ["CH3OH"], "abbreviations": {"EtCpH": "1-ethylcyclopentadiene, C7H10", "EtCp": "ethylcyclopentadienyl, C7H9", "cod": "1,5-cyclooctadiene, C8H12"}, "about": "A calculated cycle of thermal atomic layer deposition (ALD), in growth on one face of the film itself, so it says nothing of nucleation on another material. Its values are calculated, and use a measurement only where they say so. The precursor and the process may never have been tried, and volatility wasn't calculated. * marks an adsorbed species, (g) a gas and (s) a solid. Formulas show which atoms are joined, and no multiple bonds.", "caveat": "In rev-vdW-DF2's tests of this slab with Cl, CO and an adatom, a finer k-mesh than the energies' moved an energy of adsorption by up to 0.008 eV (0.4%), a wider cell (where the site was the same) by 0.009 eV (0.5%), and more held layers by 0.02 eV (1.2%), where the percentages are of those energies' mean size.", "series": ["Thermal ALD on Ir(211) with CH3OH, in which the metal's precursor changes", "Thermal ALD on Ir(211) from Ir(EtCp)(cod), in which the co-reactant changes", "Thermal ALD from Ir(EtCp)(cod) and CH3OH, in which the film or its face changes"], "conditions": "Ir(EtCp)(cod) at 10 Pa for 2 s, then CH3OH at 100 Pa for 10 s, each followed by 5 s in vacuum.", "method": {"slab": "The slab was cut from the crystal at rev-vdW-DF2's lattice (a = 3.859 Å), and is 8.5 Å thick, with its lowest 50% of atoms held. It has (111) terraces three atoms wide, between (100) steps.", "dft": "Plane-wave PAW DFT in our DFT code. Each adsorbed fragment and each step was calculated alone on a slab about 11 to 14 Å wide. Learned potentials proposed poses and paths, and rev-vdW-DF2 gave the structures and the adsorbates' harmonic vibrations. r²SCAN+rVV10, optB88-vdW and RPBE are single points on those. optB88-vdW is close kin to rev-vdW-DF2, so their agreement shows little. RPBE has no dispersion, and can leave a molecule unbound on those structures, which acts as a false barrier to its landing, so its kinetics means little for bulky precursors.", "network": "The steps were listed by rule: the loss of each ligand, the scissions of small fragments, chosen transfers of H and of ligands, and the ways to volatile products. A step outside that list may be faster. A metal complex or silane that any of our cycles doses is taken only in the pose in which it lands, even where a step makes it on the face. Some have a form that is lower by 0.2 to about 2 eV, so such a step can be far too slow. A larger ligand breaks down only by the one or two routes that a rough search with the learned potential PET-MAD found easiest, and takes H in one order. That choice matters: for one Ru precursor, adding other cycles' carbon fragments cut the growth 7 to 600 times, and the precursor's own deposition thousands of times.", "rates": "Harmonic transition-state theory, on the adsorbates' own modes less a saddle's lowest, with those under 50 cm⁻¹ raised to that, and ideal gases with their full entropy. There's no tunnelling, and equivalent paths count once. Diffusion and a molecule's landing in its adsorbed state are assumed to have no barrier. An atom joins or leaves a solid, with no barrier, as a bare adatom. On a flat face a lone one usually lies well above the solid, so the last ligand may leave more easily at a real step or island. A metal atom can also do so with one of the face's O, as at a kink, and in a further run with one halogen. Either can give etching, which may or may not be real. Where DFT's layers of a compound film's own elements, or of Al or Zn, gather into islands, atoms also pass straight between those and the solids, which can speed etching as well as growth, though a step's values are a lone adatom's. Other atoms first have to leave theirs.", "simulation": "Our own mean-field rate equations, with 15 sites a nm² and nothing fitted to measurements, ran from the clean face for up to 100 cycles. Residues can go on building up for thousands, so even a growth that isn't marked as still changing may later fall, or stop. By-products never return, one with a metal, Si or B but no C or H leaves no faster than its vapour pressure in that functional allows (where it isn't also a reactant, and the calculated solids and 100 Pa of O2 can make it up; RPBE's is often many powers of ten above the others', and can give false etching), and the face keeps its structure. In a cycle, residues stay on top and block the face, and a solid that their chemical potentials favour is only noted. The precursor was also run by itself, on the steps that all its cycles on this face share, and once more with its metal's carbides, nitrides, oxides and phosphides free to grow and one atomic layer of the film within reach. Any carbon of its own can also become graphite, with no barrier, in a third such run, and in no other. In those three its own O, and its N except on a nitride, are crowded as its other fragments are. No other solid has a surface of its own, so the model can miss the growth of an oxide that ends a real window. The cycles ended sooner only where they repeated exactly, or were very slow to integrate. Any others are marked as still changing if their deposit varied by over 5% plus 0.005 atoms a nm² in the last 30, unless they swing. A swing's mean can depend on the time steps. Bare foreign adatoms that are under 1e-20 a site name no solid, unless the face also holds islands of them, or bare carbon chains.", "crowding": "A fragment's binding weakens as in DFT's layers of it, or of one with the same two or more atoms other than H, and steeply beyond the densest, which a small cell can make too sharp for a large ligand. Any other, and NH3, is raised by the layer's spreading pressure times its van der Waals footprint, and if it's volatile by at most its binding. Any attraction in DFT's layers is left out, unless single atoms gather into islands. A gas with a calculated vapour pressure counts as volatile above 1e-4 Pa, a sharp switch that can itself start or stop the growth. Only this cycle's own layers lend their curves, so another cycle on this face may crowd the same fragment differently. A molecule that may lie on top of the layer takes almost no room, so one that evaporates slowly can pile up past a layer. A metal complex's saddle is raised as its reactants are, and any other by the mean of its two sides. There are no hydrogen bonds between unlike species, so NH3 and H2O are hindered too much. In 5678 of our rev-vdW-DF2 calculations of a fragment or a saddle in a layer of another, made after this rule was chosen, the mean rise was 0.52 eV, and 0.80 eV by this rule, whose mean error was 0.50 eV (77% of the rises' mean size). 40% of those layers were of O, CO, Cl or F, and 75% on pure metals. A full layer can jam, since a step's products need their whole size in it, which can give a false lack of growth. Growth can be very sensitive to those sizes: making one residue 7% smaller cut one cycle's a hundredfold, and giving fragments that differ only in H their own sizes, in place of one, moved some onsets by over 200 K, in several functionals alike. The model also assumes that H crowds only H, that bare metal atoms crowd only each other, that a co-reactant's own O, N, halogen, Si, B, Al or Zn species crowd only each other (but for O beside a halide or oxide precursor), and that all the rest crowd each other. In DFT's layers those groups do crowd each other. The assumption stands in for a real layer's defects and for reactions on top of it, so the groups' amounts can add up to more than a real face holds. One further run has a single group. Where a layer was calculated in two cells, and its lone fragment binds more strongly in the wider one than in the narrower, that gain is left out, as is any smaller repulsion."}, "checks_against_measurements": ["This model missed our pass mark against published processes (70% of each outcome right, and temperatures within 50 K, better than guessing their median and 75% in order). So did an earlier version, whose cases guided its changes. It ran at its own doses, on flat faces, and is fitted to no case, but wasn't built blind to any. Growth counted, self-limited or not, at any temperature that the paper tried, unless one foreign solid stayed favoured. The figures are rev-vdW-DF2's. Its new cases are too few for a pass. Of 6 processes that grew the metal, it grew it in 3, but all of those are just old cases with one more dose. In 6 that grew an oxide or a nitride, it grew no metal, but nothing else either. For 7 precursors, its temperatures of decomposition were a mean 219 K from the published ones (42% of the absolute temperature; +162 K with its sign), or 120 K (23%; +40 K) if their carbon can become graphite, against 85 K for guessing their median. Many of the published ones are only upper bounds, and one is disputed. On the old cases, which are no test of the changes, it grew the metal in 19 of the 24 that did (RPBE in 4, and rev-vdW-DF2 in 2 if every adsorbate crowds every other), and wrongly in 3 of the 11 that didn't. It was off by 78 K (16%; +58 K) in 18 lowest reported temperatures of growth, against 47 K for guessing, and by 267 K (50%; +255 K) in 8 of decomposition, or 126 K (24%; +37 K) with graphite, against 86 K. Temperatures outside 50 to 650 °C count as those ends, and without graphite 9 of the 15 precursors didn't decompose below 650 °C. Most of the processes that grew the metal burn the ligands of Ru, Rh or Ir, and none confirms the model's growth from a chloride, or of a silicide or an aluminide.", "Against the tabulated enthalpies of 26 whole reactions of 12 precursors (halides, carbonyls and RuO₄), for each molecule of precursor, the mean absolute error was 1.57 eV (47% of the mean size) in rev-vdW-DF2, 1.59 (47%) in r²SCAN+rVV10, 1.94 (57%) in optB88-vdW and 1.76 (52%) in RPBE. Every one was too far uphill in every method, so the methods' spread doesn't show this error. VASP repeated three of them in all but RPBE, and was a further 0.05 to 0.36 eV uphill (2% to 13% of the error). In rev-vdW-DF2, 93 differences between them of over 0.3 eV (5.1 on average) were 15% off, and 95% had the right sign. So rev-vdW-DF2 missed our pass mark (0.5 eV and 15%). For 3 that burn two precursors' ligands, the mean absolute error was 5.53 eV (8.9% of the mean size) in rev-vdW-DF2, 4.46 (7.1%) in r²SCAN+rVV10, 5.67 (9.1%) in optB88-vdW and 4.88 (7.8%) in RPBE. So rev-vdW-DF2 missed our pass mark (the same).", "Against 15 barriers of small molecules on Ru, Rh, Ir and NiAl, derived from measurements (three are those of functionals that match molecular beams, one of them RPBE), the mean absolute error was 0.41 eV (46% of the mean size) in rev-vdW-DF2, 0.50 (55%) in r²SCAN+rVV10, 0.35 (39%) in optB88-vdW and 0.16 (18%) in RPBE. On average rev-vdW-DF2 put the 7 from the gas 0.56 eV (77%) too low, the 5 splittings on the surface 0.29 eV (31%) too low and the 3 recombinations 0.28 eV (22%) too high. In rev-vdW-DF2, 29 differences between them of over 0.2 eV (0.87 on average) were 58% off, and 86% had the right sign. So rev-vdW-DF2 missed our pass mark (0.2 eV and 25%, with differences under 50% off and 85% right in sign). RPBE met it. Trends between faces are barely tested. No measured case had a halogen, a precursor or a large ligand, or was on Mo or a silicide.", "Against 9 binding energies of H, O and small molecules on Ru, Rh and Ir, derived from measurements, the mean absolute error was 0.33 eV (29% of the mean size) in rev-vdW-DF2, 0.49 (43%) in r²SCAN+rVV10, 0.33 (29%) in optB88-vdW and 0.29 (25%) in RPBE. In rev-vdW-DF2, all of them were too strong. RPBE's error is mostly that of NH₃ and two alkanes, which it binds too weakly or not at all. In rev-vdW-DF2, 7 differences between them of over 0.2 eV (0.61 on average) were 25% off, and 100% had the right sign. So rev-vdW-DF2 missed our pass mark (0.2 eV and 25%, with differences under 50% off and 85% right in sign). Trends between faces are barely tested. No measured case had a halogen, a precursor or a large ligand, or was on Mo or a compound."], "this_network": {"fragments": 92, "steps": {"with a saddle": 122, "with no saddle on their lowest proposed path": 1, "with an estimated top": 1}, "layers": 12}, "how_steps_are_given": "Each functional's list is the reaction energy and the barrier (electronic, in eV), and log10 of the rate constant per second at 200, 300 and 400 °C. All are for the bare face, and count from reactants that lie apart, so crowding changes them. A rate is the constant times each reactant's coverage, and a landing's is for one site at its dose's pressure. The bonds and the prefactor are rev-vdW-DF2's, and the prefactor goes with the electronic barrier at 300 °C. The lists of fastest steps rank only scissions, chosen transfers and desorption, and not additions or most other reverse steps, which may be faster.", "cycle": {"simulation": "rev-vdW-DF2's at 400 °C", "outcome": "no growth of Ir, with solid C favoured", "route": "A closed route for one unit of film, which doesn't run at any useful rate. It's pieced together from the commonest steps in any of that simulation's cycles, with a preference for taking up a co-reactant and for ordinary by-products.", "net": {"reaction": "Ir(EtCp)(cod)(g) + 9/4 CH3OH(g) → Ir(s) + 15/2 C2H4(g) + 9/4 CO(g)", "electronic energy, and free energy at 200, 300 and 400 °C with each gas at 1 bar, in eV": {"rev-vdW-DF2": [5.82, -0.19, -1.3, -2.4], "r²SCAN+rVV10": [6.38, 0.37, -0.74, -1.84], "optB88-vdW": [5.33, -0.68, -1.79, -2.89], "RPBE": [3.73, -2.28, -3.39, -4.49]}, "agreement": "The functionals agree on the sign at 300 °C, where they differ by up to 2.65 eV, or 147% of its mean size.", "by_other_methods": {"about": "Enthalpy at 298 K, partly from measurement. The gases and the solid's free atoms are in each method, in Gaussians, with rev-vdW-DF2's vibrations. The atoms condense by their elements' measured enthalpies of sublimation (CRC Handbook, 2000), and a compound forms from its elements in rev-vdW-DF2. It has no spin–orbit coupling, whose lowering of a heavy atom would put deposition further downhill. No rate or simulation uses it. Against the tabulated enthalpies of 12 reductions of gaseous halides and oxides by H₂, the mean absolute error was 0.46 eV (20% of the mean size) in ωB97M-V, 0.55 (23%) in ωB97M(2) and 0.35 (15%) in CCSD(T). So ωB97M-V missed our pass mark (0.5 eV and 15%). On the 26 reactions by which the slabs' methods were checked, the mean absolute error was 0.72 eV (21% of the mean size) in ωB97M-V, 0.85 (25%) in ωB97M(2) and 0.32 (9.4%) in CCSD(T). On the 3 that burn ligands, the mean absolute error was 1.68 eV (2.7% of the mean size) in ωB97M-V, 1.68 (2.7%) in ωB97M(2) and 0.32 (2.1%) in CCSD(T) (on the 1 that gave a value). No scored case had Rh or Ir.", "enthalpy_at_25_°C_eV": {"CCSD(T)": 4.73, "ωB97M-V": 4.75, "ωB97M(2)": 5.64}}}, "doses": [{"dose": "Ir(EtCp)(cod)", "sum": "Ir(EtCp)(cod)(g) + 2 CHCHC* + 7 H* → Ir(s) + CCHCHC(C)C* + 15/2 C2H4(g)", "steps": [{"step": "Ir(EtCp)(cod)(g) → Ir(EtCp)(cod)*", "rev-vdW-DF2": [-4.35, 0.0, 3.6, 3.6, 3.5], "r²SCAN+rVV10": [-5.14, 0.0, 3.6, 3.6, 3.5], "optB88-vdW": [-4.16, 0.0, 3.6, 3.6, 3.5], "RPBE": [-0.61, 0.0, 3.3, 2.0, 1.2]}, {"step": "Ir(EtCp)(cod)* → Ir(cyclo[CCH2CH2CHCHCH2CH2CH])(EtCp)* + H*", "rev-vdW-DF2": [-1.52, 0.26, 11.9, 12.2, 12.4], "r²SCAN+rVV10": [-1.72, 0.27, 11.7, 12.1, 12.3], "optB88-vdW": [-1.38, 0.3, 11.4, 11.8, 12.1], "RPBE": [-1.8, 0.0, 13.0, 13.1, 13.1], "bonds_at_the_saddle": "C–H 1.40 Å", "log10_prefactor": 14.4}, {"step": "Ir(cyclo[CCH2CH2CHCHCH2CH2CH])(EtCp)* → Ir(EtCp)* + cyclo[CCH2CH2CHCHCH2CH2CH]*", "rev-vdW-DF2": [-0.47, 0.21, 10.6, 11.0, 11.3], "r²SCAN+rVV10": [0.18, 11.0, 11.3, 11.6], "optB88-vdW": [-0.53, 0.24, 10.3, 10.8, 11.1], "RPBE": [-0.86, 0.22, 10.6, 11.0, 11.3], "bonds_at_the_saddle": "Ir–C 2.42 Å", "log10_prefactor": 12.9}, {"step": "cyclo[CCH2CH2CHCHCH2CH2CH]* → cyclo[CCH2CH2CCHCH2CH2CH]* + H*", "rev-vdW-DF2": [-0.38, 0.25, 11.1, 11.4, 11.6], "r²SCAN+rVV10": [-0.35, 0.33, 10.2, 10.7, 11.0], "optB88-vdW": [-0.34, 0.3, 10.6, 11.0, 11.3], "RPBE": [-0.25, 0.38, 9.7, 10.2, 10.6], "bonds_at_the_saddle": "C–H 1.55 Å", "log10_prefactor": 13.6}, {"step": "cyclo[CCH2CH2CCHCH2CH2CH]* → cyclo[CCCH2CH2CCHCH2CH2]* + H*", "rev-vdW-DF2": [-0.88, 0.03, 13.0, 13.1, 13.1], "r²SCAN+rVV10": [-1.05, 0.0, 13.0, 13.1, 13.1], "optB88-vdW": [-0.81, 0.1, 12.6, 12.7, 12.7], "RPBE": [-0.87, 0.04, 13.0, 13.1, 13.1], "bonds_at_the_saddle": "C–H 1.32 Å", "log10_prefactor": 13.3}, {"step": "cyclo[CCCH2CH2CCHCH2CH2]* → cyclo[CCCH2CH2CHCCH2CH]* + H*", "rev-vdW-DF2": [-0.27, 0.73, 6.5, 7.6, 8.5], "r²SCAN+rVV10": [-0.33, 0.73, 6.5, 7.7, 8.5], "optB88-vdW": [-0.19, 0.83, 5.4, 6.8, 7.7], "RPBE": [-0.15, 0.87, 5.1, 6.5, 7.5], "bonds_at_the_saddle": "C–H 1.57 Å", "log10_prefactor": 14.1}, {"step": "Ir(EtCp)* → Ir(cyclo[C(CHCH3)CHCHCHCH])* + H*", "rev-vdW-DF2": [-0.89, 8.2, 9.0, 9.6], "r²SCAN+rVV10": [-1.03, 0.5, 8.6, 9.3, 9.9], "optB88-vdW": [-0.77, 0.65, 7.0, 8.1, 8.8], "RPBE": [-0.71, 0.63, 7.3, 8.2, 8.9], "bonds_at_the_saddle": "C–H 1.40 Å", "log10_prefactor": 13.7}, {"step": "cyclo[CCCH2CH2CHCCH2CH]* → CCH2CH2CHCCH2CHC*", "rev-vdW-DF2": [-0.14, 0.92, 3.9, 5.6, 6.7], "r²SCAN+rVV10": [-0.28, 0.89, 4.2, 5.8, 6.9], "optB88-vdW": [-0.09, 0.93, 3.8, 5.4, 6.6], "RPBE": [-0.01, 0.87, 4.4, 6.0, 7.1], "bonds_at_the_saddle": "C–C 1.93 Å", "log10_prefactor": 13.6}, {"step": "Ir(cyclo[C(CHCH3)CHCHCHCH])* → Ir* + cyclo[C(CHCH3)CHCHCHCH]*", "rev-vdW-DF2": [0.41, 0.97, 2.6, 4.4, 5.7], "r²SCAN+rVV10": [0.42, 1.04, 1.8, 3.8, 5.1], "optB88-vdW": [0.36, 0.93, 3.0, 4.7, 5.9], "RPBE": [0.52, 1.21, 0.1, 2.3, 3.9], "bonds_at_the_saddle": "Ir–C 2.73 Å", "log10_prefactor": 12.9}, {"step": "CCH2CH2CHCCH2CHC* → CCH2CH2CCCH2CHC* + H*", "rev-vdW-DF2": [-0.63, 0.95, 4.4, 5.9, 7.0], "r²SCAN+rVV10": [-0.73, 0.95, 4.4, 5.9, 7.0], "optB88-vdW": [-0.57, 1.18, 2.0, 4.0, 5.3], "RPBE": [-0.8, 1.49, -1.3, 1.2, 2.9], "bonds_at_the_saddle": "C–H 1.43 Å", "log10_prefactor": 14.3}, {"step": "CCH2CH2CCCH2CHC* → CCH2CH2C* + CCH2CHC*", "rev-vdW-DF2": [-0.3, 1.37, -1.0, 1.4, 3.2], "r²SCAN+rVV10": [-0.43, 1.38, -1.2, 1.3, 3.0], "optB88-vdW": [-0.28, 1.46, -2.0, 0.6, 2.4], "RPBE": [0.0, 1.69, -4.4, -1.4, 0.7], "bonds_at_the_saddle": "C–C 1.83 Å", "log10_prefactor": 13.4}, {"step": "cyclo[C(CHCH3)CHCHCHCH]* → cyclo[C(CHCH2)CHCHCHCH]* + H*", "rev-vdW-DF2": [-0.57, 0.38, 9.4, 9.9, 10.3], "r²SCAN+rVV10": [-0.68, 0.36, 9.7, 10.2, 10.5], "optB88-vdW": [-0.46, 0.52, 8.0, 8.7, 9.3], "RPBE": [-0.53, 0.51, 8.1, 8.8, 9.3], "bonds_at_the_saddle": "C–H 1.44 Å", "log10_prefactor": 13.3}, {"step": "cyclo[C(CHCH2)CHCHCHCH]* → cyclo[C(CHCH)CHCHCHCH]* + H*", "rev-vdW-DF2": [0.08, 0.68, 7.0, 8.0, 8.8], "r²SCAN+rVV10": [-0.02, 0.65, 7.3, 8.3, 9.0], "optB88-vdW": [0.19, 0.8, 5.8, 7.0, 7.9], "RPBE": [0.3, 0.87, 5.0, 6.4, 7.4], "bonds_at_the_saddle": "C–H 1.50 Å", "log10_prefactor": 14.0}, {"step": "cyclo[C(CHCH)CHCHCHCH]* → cyclo[C(CHCH)CCHCHCH]* + H*", "rev-vdW-DF2": [-0.27, 0.8, 6.3, 7.5, 8.4], "r²SCAN+rVV10": [-0.46, 0.73, 7.0, 8.1, 8.9], "optB88-vdW": [-0.11, 0.95, 4.7, 6.2, 7.3], "RPBE": [0.15, 1.2, 2.0, 4.0, 5.4], "bonds_at_the_saddle": "C–H 1.47 Å", "log10_prefactor": 14.6}, {"step": "cyclo[C(CHCH)CCHCHCH]* → cyclo[C(CCH)CCHCHCH]* + H*", "rev-vdW-DF2": [-0.34, 0.65, 7.4, 8.4, 9.2], "r²SCAN+rVV10": [-0.49, 0.59, 8.1, 9.0, 9.7], "optB88-vdW": [-0.25, 0.75, 6.4, 7.7, 8.5], "RPBE": [-0.3, 0.71, 6.8, 8.0, 8.8], "bonds_at_the_saddle": "C–H 1.48 Å", "log10_prefactor": 14.2}, {"step": "cyclo[C(CCH)CCHCHCH]* → cyclo[C(CCH)CCCHCH]* + H*", "rev-vdW-DF2": [0.48, 1.27, 1.8, 4.0, 5.5], "r²SCAN+rVV10": [0.63, 1.48, -0.4, 2.2, 4.0], "optB88-vdW": [0.35, 1.17, 2.9, 4.9, 6.3], "RPBE": [-0.04, 0.86, 6.2, 7.6, 8.6], "bonds_at_the_saddle": "C–H 1.50 Å", "log10_prefactor": 15.2}, {"step": "cyclo[C(CCH)CCCHCH]* → CHCC(C)CHCHC*", "rev-vdW-DF2": [-0.39, 0.9, 3.5, 5.2, 6.4], "r²SCAN+rVV10": [-0.42, 0.91, 3.4, 5.1, 6.3], "optB88-vdW": [-0.42, 0.88, 3.8, 5.4, 6.5], "RPBE": [-0.4, 0.91, 3.4, 5.1, 6.3], "bonds_at_the_saddle": "C–C 1.90 Å", "log10_prefactor": 13.1}, {"step": "CHCC(C)CHCHC* → CCHCHC(C)CC* + H*", "rev-vdW-DF2": [0.03, 0.92, 5.0, 6.5, 7.6], "r²SCAN+rVV10": [-0.1, 0.86, 5.6, 7.0, 8.0], "optB88-vdW": [0.07, 0.97, 4.5, 6.1, 7.2], "RPBE": [0.11, 0.99, 4.2, 5.9, 7.1], "bonds_at_the_saddle": "C–H 1.44 Å", "log10_prefactor": 14.6}, {"step": "CCHCHC(C)CC* → CCHCHC(C)C* + C*", "rev-vdW-DF2": [-0.23, 1.8, -5.8, -2.5, -0.2], "r²SCAN+rVV10": [-0.4, 1.82, -6.0, -2.7, -0.3], "optB88-vdW": [-0.15, 1.9, -6.9, -3.4, -1.0], "RPBE": [-0.19, 1.89, -6.8, -3.3, -0.9], "bonds_at_the_saddle": "C–C 2.02 Å", "log10_prefactor": 13.3}, {"step": "CCH2CH2C* → CCH2CHC* + H*", "rev-vdW-DF2": [-0.06, 0.94, 4.4, 6.0, 7.0], "r²SCAN+rVV10": [-0.15, 0.89, 4.9, 6.4, 7.4], "optB88-vdW": [0.01, 1.06, 3.1, 4.9, 6.1], "RPBE": [-0.04, 1.08, 2.9, 4.7, 6.0], "bonds_at_the_saddle": "C–H 1.42 Å", "log10_prefactor": 14.2}, {"step": "CCH2CHC* → CCHCHC* + H*", "times": "2", "rev-vdW-DF2": [-0.28, 0.95, 4.3, 5.8, 6.9], "r²SCAN+rVV10": [-0.36, 0.94, 4.4, 5.9, 7.0], "optB88-vdW": [-0.15, 1.11, 2.6, 4.4, 5.7], "RPBE": [-0.19, 1.2, 1.7, 3.6, 5.0], "bonds_at_the_saddle": "C–H 1.52 Å", "log10_prefactor": 14.2}, {"step": "CCHCHC* → CHCHC* + C*", "times": "2", "rev-vdW-DF2": [-0.35, 1.17, 1.0, 3.1, 4.6], "r²SCAN+rVV10": [-0.51, 1.11, 1.6, 3.6, 5.0], "optB88-vdW": [-0.35, 1.21, 0.6, 2.8, 4.3], "RPBE": [-0.3, 1.25, 0.2, 2.4, 4.0], "bonds_at_the_saddle": "C–C 1.73 Å", "log10_prefactor": 13.4}, {"step": "CHCHC* → CHC* + CH*", "times": "4", "rev-vdW-DF2": [-0.16, 1.4, -1.1, 1.4, 3.2], "r²SCAN+rVV10": [-0.22, 1.37, -0.8, 1.6, 3.4], "optB88-vdW": [-0.1, 1.43, -1.5, 1.1, 2.9], "RPBE": [-0.15, 1.45, -1.6, 1.0, 2.8], "bonds_at_the_saddle": "C–C 2.07 Å", "log10_prefactor": 13.7}, {"step": "CH* → C* + H*", "times": "4", "rev-vdW-DF2": [0.05, 0.94, 4.4, 6.0, 7.1], "r²SCAN+rVV10": [-0.08, 0.89, 4.9, 6.4, 7.4], "optB88-vdW": [0.09, 0.99, 3.9, 5.5, 6.7], "RPBE": [0.12, 0.99, 3.9, 5.5, 6.7], "bonds_at_the_saddle": "C–H 1.51 Å", "log10_prefactor": 14.2}, {"step": "2 C* → C2*", "times": "7/2", "rev-vdW-DF2": [-0.08, 1.4, -1.5, 1.1, 2.9], "r²SCAN+rVV10": [0.02, 1.51, -2.7, 0.1, 2.1], "optB88-vdW": [-0.02, 1.4, -1.5, 1.1, 2.9], "RPBE": [0.0, 1.43, -1.9, 0.8, 2.6], "bonds_at_the_saddle": "C–C 2.25 Å", "log10_prefactor": 13.4}, {"step": "C2* + H* → CHC*", "times": "7/2", "rev-vdW-DF2": [-0.2, 0.87, 3.8, 5.4, 6.6], "r²SCAN+rVV10": [-0.09, 0.95, 2.9, 4.7, 6.0], "optB88-vdW": [-0.26, 0.87, 3.8, 5.4, 6.6], "RPBE": [-0.26, 0.87, 3.8, 5.4, 6.6], "bonds_at_the_saddle": "C–H 1.53 Å", "log10_prefactor": 13.1}, {"step": "CHC* + H* → CH2C*", "times": "15/2", "rev-vdW-DF2": [0.62, 0.89, 3.4, 5.1, 6.3], "r²SCAN+rVV10": [0.75, 0.96, 2.7, 4.5, 5.8], "optB88-vdW": [0.48, 0.89, 3.4, 5.1, 6.3], "RPBE": [0.38, 0.88, 3.5, 5.1, 6.3], "bonds_at_the_saddle": "C–H 1.44 Å", "log10_prefactor": 12.9}, {"step": "CH2C* + H* → CH2CH*", "times": "15/2", "rev-vdW-DF2": [0.17, 0.72, 5.3, 6.7, 7.6], "r²SCAN+rVV10": [0.26, 0.78, 4.6, 6.1, 7.1], "optB88-vdW": [0.08, 0.72, 5.3, 6.6, 7.6], "RPBE": [0.07, 0.78, 4.7, 6.1, 7.2], "bonds_at_the_saddle": "C–H 1.36 Å", "log10_prefactor": 13.0}, {"step": "CH2CH* + H* → C2H4*", "times": "15/2", "rev-vdW-DF2": [0.37, 0.64, 6.0, 7.3, 8.1], "r²SCAN+rVV10": [0.5, 0.7, 5.4, 6.8, 7.7], "optB88-vdW": [0.31, 0.65, 5.9, 7.1, 8.0], "RPBE": [0.34, 0.64, 6.0, 7.2, 8.1], "bonds_at_the_saddle": "C–H 1.53 Å", "log10_prefactor": 12.9}, {"step": "C2H4* → C2H4(g)", "times": "15/2", "rev-vdW-DF2": [2.01, 2.01, -4.3, -0.7, 1.8], "r²SCAN+rVV10": [2.26, 2.26, -7.0, -2.9, -0.1], "optB88-vdW": [1.94, 1.94, -3.6, -0.1, 2.3], "RPBE": [1.32, 1.32, 3.0, 5.3, 7.0], "log10_prefactor": 17.0}, {"step": "Ir* → Ir(s)", "reaction_energy_eV": {"rev-vdW-DF2": -0.52, "r²SCAN+rVV10": -0.51, "optB88-vdW": -0.49, "RPBE": -0.47}}]}, {"dose": "CH3OH", "sum": "CCHCHC(C)C* + 9/4 CH3OH(g) → 2 CHCHC* + 9/4 CO(g) + 7 H*", "steps": [{"step": "CCHCHC(C)C* → CCHCHCC* + C*", "rev-vdW-DF2": [-0.13, 1.57, -2.7, 0.1, 2.2], "r²SCAN+rVV10": [-0.33, 1.54, -2.4, 0.5, 2.4], "optB88-vdW": [0.01, 1.52, -2.2, 0.6, 2.6], "RPBE": [-0.02, 1.5, -2.0, 0.8, 2.7], "bonds_at_the_saddle": "C–C 2.27 Å", "log10_prefactor": 14.0}, {"step": "CCHCHCC* → CCHCHC* + C*", "rev-vdW-DF2": [-0.04, 1.28, 0.4, 2.7, 4.4], "r²SCAN+rVV10": [-0.12, 1.35, -0.3, 2.1, 3.8], "optB88-vdW": [-0.05, 1.14, 1.9, 4.0, 5.4], "RPBE": [-0.05, 1.12, 2.1, 4.1, 5.5], "bonds_at_the_saddle": "C–C 2.39 Å", "log10_prefactor": 14.0}, {"step": "CCHCHC* → CHCHC* + C*", "values": "as above"}, {"step": "CH3OH(g) → CH3OH*", "times": "9/4", "rev-vdW-DF2": [-0.92, 0.0, 5.2, 5.1, 5.1], "r²SCAN+rVV10": [-1.11, 0.0, 5.2, 5.1, 5.1], "optB88-vdW": [-0.93, 0.0, 5.2, 5.1, 5.1], "RPBE": [-0.27, 0.0, 4.2, 3.9, 3.8]}, {"step": "CH3OH* → CH2OH* + H*", "times": "9/4", "rev-vdW-DF2": [-0.79, 0.46, 8.7, 9.3, 9.8], "r²SCAN+rVV10": [-0.92, 0.39, 9.4, 9.9, 10.3], "optB88-vdW": [-0.69, 0.56, 7.7, 8.5, 9.1], "RPBE": [-0.65, 0.56, 7.6, 8.4, 9.0], "bonds_at_the_saddle": "C–H 1.39 Å", "log10_prefactor": 13.4}, {"step": "CH2OH* → CH2* + OH*", "times": "9/4", "rev-vdW-DF2": [-0.84, 0.53, 8.6, 9.5, 10.1], "r²SCAN+rVV10": [-0.94, 0.57, 8.2, 9.2, 9.8], "optB88-vdW": [-0.85, 0.48, 9.1, 9.9, 10.5], "RPBE": [-0.87, 0.45, 9.5, 10.2, 10.7], "bonds_at_the_saddle": "C–O 2.15 Å", "log10_prefactor": 14.2}, {"step": "CH2* → CH* + H*", "times": "9/4", "rev-vdW-DF2": [-0.4, 0.49, 8.3, 9.0, 9.6], "r²SCAN+rVV10": [-0.51, 0.47, 8.5, 9.3, 9.8], "optB88-vdW": [-0.3, 0.57, 7.5, 8.4, 9.0], "RPBE": [-0.27, 0.56, 7.5, 8.4, 9.1], "bonds_at_the_saddle": "C–H 1.22 Å", "log10_prefactor": 13.4}, {"step": "CH* → C* + H*", "times": "1/4", "values": "as above"}, {"step": "CH* + C* → CHC*", "rev-vdW-DF2": [-0.23, 1.12, 1.4, 3.5, 4.9], "r²SCAN+rVV10": [-0.16, 1.18, 0.8, 3.0, 4.5], "optB88-vdW": [-0.19, 1.12, 1.4, 3.4, 4.9], "RPBE": [-0.15, 1.17, 0.9, 3.0, 4.5], "bonds_at_the_saddle": "C–C 2.28 Å", "log10_prefactor": 13.3}, {"step": "CHC* + CH* → CHCHC*", "rev-vdW-DF2": [0.16, 1.56, -3.7, -0.8, 1.3], "r²SCAN+rVV10": [0.22, 1.6, -4.1, -1.1, 1.0], "optB88-vdW": [0.1, 1.53, -3.4, -0.5, 1.5], "RPBE": [0.15, 1.6, -4.1, -1.1, 1.0], "bonds_at_the_saddle": "C–C 2.07 Å", "log10_prefactor": 12.9}, {"step": "OH* → H* + O*", "times": "9/4", "rev-vdW-DF2": [-0.29, 0.95, 4.5, 5.9, 7.0], "r²SCAN+rVV10": [-0.32, 0.99, 4.1, 5.6, 6.7], "optB88-vdW": [-0.26, 1.01, 3.9, 5.4, 6.5], "RPBE": [-0.27, 1.06, 3.2, 4.9, 6.1], "bonds_at_the_saddle": "O–H 1.39 Å", "log10_prefactor": 14.3}, {"step": "C* + O* → CO*", "times": "9/4", "rev-vdW-DF2": [-0.77, 1.3, -0.9, 1.5, 3.2], "r²SCAN+rVV10": [-0.7, 1.4, -1.9, 0.7, 2.5], "optB88-vdW": [-0.83, 1.34, -1.3, 1.1, 2.9], "RPBE": [-1.08, 1.45, -2.5, 0.2, 2.1], "bonds_at_the_saddle": "C–O 1.97 Å", "log10_prefactor": 13.0}, {"step": "CO* → CO(g)", "times": "9/4", "rev-vdW-DF2": [2.45, 2.45, -9.7, -5.3, -2.3], "r²SCAN+rVV10": [2.71, 2.71, -12.5, -7.6, -4.2], "optB88-vdW": [2.4, 2.4, -9.1, -4.8, -1.9], "RPBE": [2.14, 2.14, -6.4, -2.6, 0.1], "log10_prefactor": 16.2}]}]}, "competing_reactions": {"fastest_steps_of_each_reactant_and_ligand": {"Ir(EtCp)(cod)*": [{"step": "Ir(EtCp)(cod)* → Ir(cyclo[CCH2CH2CHCHCH2CH2CH])(EtCp)* + H*", "values": "as above"}, {"step": "Ir(EtCp)(cod)* → Ir(cod)* + (EtCp)*", "rev-vdW-DF2": [-1.68, 8.0, 9.0, 9.7], "r²SCAN+rVV10": [-1.7, 0.57, 7.7, 8.8, 9.5], "optB88-vdW": [-1.76, 0.53, 8.2, 9.2, 9.9], "RPBE": [-2.57, 0.15, 12.2, 12.5, 12.7], "bonds_at_the_saddle": "Ir–C 2.62 Å", "log10_prefactor": 13.8}, {"step": "Ir(EtCp)(cod)* → Ir(EtCp)* + cod*", "note": "Its top is the highest of several saddles.", "rev-vdW-DF2": [-1.56, 6.6, 8.0, 8.9], "r²SCAN+rVV10": [-1.68, 0.86, 5.5, 7.0, 8.1], "optB88-vdW": [-1.65, 0.6, 8.3, 9.3, 10.1], "RPBE": [-2.35, 0.32, 11.2, 11.8, 12.2], "bonds_at_the_saddle": "Ir–C 3.51 Å", "log10_prefactor": 14.6}, {"step": "Ir(EtCp)(cod)* → Ir(EtCp)(cod)(g)", "rev-vdW-DF2": [4.35, 4.35, -26.5, -18.3, -12.5], "r²SCAN+rVV10": [5.14, 5.14, -34.9, -25.3, -18.5], "optB88-vdW": [4.16, 4.16, -24.4, -16.6, -11.1], "RPBE": [0.61, 0.61, 13.0, 13.1, 13.1], "log10_prefactor": 20.0}], "CH3OH*": [{"step": "CH3OH* → CH2OH* + H*", "values": "as above"}, {"step": "CH3OH* → CH3O* + H*", "rev-vdW-DF2": [-0.77, 0.55, 8.5, 9.2, 9.7], "r²SCAN+rVV10": [-0.87, 0.63, 7.7, 8.6, 9.2], "optB88-vdW": [-0.75, 0.57, 8.3, 9.1, 9.6], "RPBE": [-0.69, 0.58, 8.2, 9.0, 9.5], "bonds_at_the_saddle": "O–H 1.39 Å", "log10_prefactor": 14.1}, {"step": "CH3OH* → CH3OH(g)", "rev-vdW-DF2": [0.92, 0.92, 7.0, 8.6, 9.6], "r²SCAN+rVV10": [1.11, 1.11, 5.0, 6.8, 8.1], "optB88-vdW": [0.93, 0.93, 6.9, 8.4, 9.5], "RPBE": [0.27, 0.27, 13.0, 13.1, 13.1], "log10_prefactor": 16.6}], "(EtCp)*": [{"step": "(EtCp)* → cyclo[C(CHCH3)CHCHCHCH]* + H*", "rev-vdW-DF2": [-0.53, 0.4, 9.7, 10.3, 10.7], "r²SCAN+rVV10": [-0.69, 0.42, 9.6, 10.1, 10.5], "optB88-vdW": [-0.46, 0.37, 10.1, 10.6, 10.9], "RPBE": [-0.24, 0.46, 9.1, 9.8, 10.2], "bonds_at_the_saddle": "C–H 1.72 Å", "log10_prefactor": 13.8}], "cod*": [{"step": "cod* → cyclo[CCH2CH2CHCHCH2CH2CH]* + H*", "rev-vdW-DF2": [-0.42, 0.41, 9.7, 10.2, 10.5], "r²SCAN+rVV10": [-0.59, 0.38, 10.0, 10.5, 10.8], "optB88-vdW": [-0.26, 0.58, 7.8, 8.7, 9.2], "RPBE": [-0.3, 0.65, 7.2, 8.1, 8.8], "bonds_at_the_saddle": "C–H 1.49 Å", "log10_prefactor": 13.8}, {"step": "cod* → cod(g)", "rev-vdW-DF2": [3.26, 3.26, -15.5, -9.5, -5.4], "r²SCAN+rVV10": [3.78, 3.78, -21.0, -14.1, -9.3], "optB88-vdW": [3.17, 3.17, -14.5, -8.7, -4.7], "RPBE": [1.5, 1.5, 3.3, 5.9, 7.8], "log10_prefactor": 19.1}]}, "the_precursor_alone": {"about": "One dose and purge of the precursor on the clean face at 400 °C, in rev-vdW-DF2's simulation.", "gases_given_off_less_taken_up_per_nm2": {"H2(g)": 11, "Ir(EtCp)(cod)(g)": -1.4, "cyclo[C(CHCH3)CHCHCHCH](g)": 0.064}, "left_on_each_nm2": {"CCHCHC(C)C*": 2.7, "C2*": 0.46, "CCHCHC(C)CC*": 0.39, "CHCHC*": 0.18}, "one_of_its_routes": "Ir(EtCp)(cod)(g) → Ir(s) + 2 CCHCHC(C)C* + CHCHC* + 15/2 H2(g)", "steps": [{"step": "Ir(EtCp)(cod)(g) → Ir(EtCp)(cod)*", "values": "as above"}, {"step": "Ir(EtCp)(cod)* → Ir(cyclo[CCH2CH2CHCHCH2CH2CH])(EtCp)* + H*", "values": "as above"}, {"step": "Ir(cyclo[CCH2CH2CHCHCH2CH2CH])(EtCp)* → Ir(EtCp)* + cyclo[CCH2CH2CHCHCH2CH2CH]*", "values": "as above"}, {"step": "cyclo[CCH2CH2CHCHCH2CH2CH]* → cyclo[CCH2CH2CCHCH2CH2CH]* + H*", "values": "as above"}, {"step": "cyclo[CCH2CH2CCHCH2CH2CH]* → cyclo[CCCH2CH2CCHCH2CH2]* + H*", "values": "as above"}, {"step": "cyclo[CCCH2CH2CCHCH2CH2]* → cyclo[CCCH2CH2CHCCH2CH]* + H*", "values": "as above"}, {"step": "Ir(EtCp)* → Ir(cyclo[C(CHCH3)CHCHCHCH])* + H*", "values": "as above"}, {"step": "cyclo[CCCH2CH2CHCCH2CH]* → CCH2CH2CHCCH2CHC*", "values": "as above"}, {"step": "Ir(cyclo[C(CHCH3)CHCHCHCH])* → Ir* + cyclo[C(CHCH3)CHCHCHCH]*", "values": "as above"}, {"step": "CCH2CH2CHCCH2CHC* → CCH2CH2CCCH2CHC* + H*", "values": "as above"}, {"step": "CCH2CH2CCCH2CHC* → CCH2CH2C* + CCH2CHC*", "values": "as above"}, {"step": "cyclo[C(CHCH3)CHCHCHCH]* → cyclo[C(CHCH2)CHCHCHCH]* + H*", "values": "as above"}, {"step": "cyclo[C(CHCH2)CHCHCHCH]* → cyclo[C(CHCH)CHCHCHCH]* + H*", "values": "as above"}, {"step": "cyclo[C(CHCH)CHCHCHCH]* → cyclo[C(CHCH)CCHCHCH]* + H*", "values": "as above"}, {"step": "cyclo[C(CHCH)CCHCHCH]* → cyclo[C(CCH)CCHCHCH]* + H*", "values": "as above"}, {"step": "cyclo[C(CCH)CCHCHCH]* → cyclo[C(CCH)CCCHCH]* + H*", "values": "as above"}, {"step": "cyclo[C(CCH)CCCHCH]* → CHCC(C)CHCHC*", "values": "as above"}, {"step": "CHCC(C)CHCHC* → CCHCHC(C)CC* + H*", "values": "as above"}, {"step": "CCHCHC(C)CC* → CCHCHC(C)C* + C*", "values": "as above"}, {"step": "CCH2CH2C* → CCH2CHC* + H*", "values": "as above"}, {"step": "CCH2CHC* → CCHCHC* + H*", "times": "2", "values": "as above"}, {"step": "CCHCHC* → CHCHC* + C*", "values": "as above"}, {"step": "CCHCHC* + C* → CCHCHCC*", "rev-vdW-DF2": [0.04, 1.32, -0.5, 1.9, 3.7], "r²SCAN+rVV10": [0.12, 1.47, -2.1, 0.6, 2.5], "optB88-vdW": [0.05, 1.19, 0.8, 3.0, 4.6], "RPBE": [0.05, 1.17, 1.1, 3.3, 4.8], "bonds_at_the_saddle": "C–C 2.39 Å", "log10_prefactor": 13.5}, {"step": "CCHCHCC* + C* → CCHCHC(C)C*", "rev-vdW-DF2": [0.13, 1.7, -4.2, -1.0, 1.3], "r²SCAN+rVV10": [0.33, 1.86, -5.8, -2.3, 0.1], "optB88-vdW": [-0.01, 1.5, -2.0, 0.8, 2.8], "RPBE": [0.02, 1.52, -2.2, 0.7, 2.7], "bonds_at_the_saddle": "C–C 2.27 Å", "log10_prefactor": 14.0}, {"step": "2 H* → H2*, with no saddle by assumption", "times": "15/2", "note": "Many starts of H2* fell apart as they relaxed on the learned potential PET-MAD, so the simulation lets it split and rejoin with no saddle, beside any path that has one. DFT didn't test that.", "reaction_energy_eV": {"rev-vdW-DF2": 1.48, "r²SCAN+rVV10": 1.76, "optB88-vdW": 1.35, "RPBE": 1.31}}, {"step": "H2* → H2(g)", "times": "15/2", "rev-vdW-DF2": [0.06, 0.06, 11.6, 11.6, 11.5], "r²SCAN+rVV10": [0.07, 0.07, 11.5, 11.5, 11.4], "optB88-vdW": [0.07, 0.07, 11.4, 11.4, 11.4], "RPBE": [-0.02, 0.0, 12.4, 12.2, 12.1], "log10_prefactor": 12.1}, {"step": "Ir* → Ir(s)", "values": "as above"}]}, "by_thermodynamics": {"about": "Each reactant's most favourable overall reaction by itself or with the film, whatever its rate, among the calculated solids and this network's gases, by rev-vdW-DF2's free energy at 300 °C.", "Ir(EtCp)(cod)": {"reaction": "Ir(EtCp)(cod)(g) → Ir(s) + 39/4 C(s) + 21/4 CH4(g)", "electronic energy, and free energy at 200, 300 and 400 °C with each gas at 1 bar, in eV": {"rev-vdW-DF2": [-5.79, -8.85, -9.42, -9.96], "r²SCAN+rVV10": [-5.97, -9.03, -9.59, -10.14], "optB88-vdW": [-5.98, -9.04, -9.61, -10.15], "RPBE": [-5.19, -8.25, -8.82, -9.37]}, "agreement": "The functionals agree on the sign at 300 °C, where they differ by up to 0.79 eV, or 8% of its mean size."}, "CH3OH": {"reaction": "CH3OH(g) → 1/4 CO2(g) + 3/4 CH4(g) + 1/2 H2O(g)", "electronic energy, and free energy at 200, 300 and 400 °C with each gas at 1 bar, in eV": {"rev-vdW-DF2": [-0.68, -0.99, -1.04, -1.09], "r²SCAN+rVV10": [-0.7, -1.01, -1.06, -1.11], "optB88-vdW": [-0.68, -0.99, -1.04, -1.1], "RPBE": [-0.78, -1.09, -1.15, -1.2]}, "agreement": "The functionals agree on the sign at 300 °C, where they differ by up to 0.11 eV, or 10% of its mean size."}}, "decomposition_in_the_gas": {"method": "Single points in Gaussian bases in our DFT code, on PBE0-D3(BJ) structures, for the single steps that a search with the learned potential OrbMol-v2 found likeliest. Saddles have transition-state theory's rates, and bonds that break without one a ceiling, from rejoining at every collision. The rates are for 10 Pa of the vapour in 100 Pa of N2, and are forward ones alone, so less is lost where the products rejoin. Surfaces, chains and routes of several steps aren't counted, and can be far faster. Against 5 measured rates of silanes' and aluminium alkyls' eliminations at high pressure, the rates were off by a mean factor of 18.1 in ωB97M-V, 19.8 in PBE0-D3(BJ) and 86.0 in r²SCAN-D4. As free-energy barriers, in ωB97M-V, 8 differences between them of over 0.2 eV (0.68 on average) were 29% off, and 100% had the right sign. So ωB97M-V missed our pass mark (tenfold, with differences under 50% off and 85% right in sign). No transition metal's rate was checked, nor the slowing at low pressure. These rates aren't in the simulation.", "Ir(EtCp)(cod)": {"fastest_at_400_°C": "Ir(EtCp)(cod) → Ir(cyclo[C(CH2)CHCHCHCH])(cod) + CH3", "doubts": ["A cyclic diene can pass its hydrogens to the metal and on to another ligand, or lose them as H2, in several steps, which the total lacks."], "log10 of a ceiling on the calculated channels' forward rate per second at 200, 300 and 400 °C": {"ωB97M-V": [-18.6, -12.0, -7.3], "PBE0-D3(BJ)": [-16.9, -10.6, -6.1], "r²SCAN-D4": [-13.4, -7.7, -3.7], "ωB97M(2)": [-18.9, -12.2, -7.5]}}, "CH3OH": {"fastest_at_400_°C": "CH3OH → CH3 + OH", "log10 of a ceiling on the calculated channels' forward rate per second at 200, 300 and 400 °C": {"ωB97M-V": [-27.2, -20.1, -15.0], "PBE0-D3(BJ)": [-26.3, -19.3, -14.4], "r²SCAN-D4": [-24.5, -17.9, -13.2], "ωB97M(2)": [-27.5, -20.3, -15.2], "CCSD(T)": [-26.8, -19.7, -14.8]}}}}, "simulated_growth": {"about": "Simulated every 25 °C. Growth is the metal's atoms a nm² in the last cycle, and counts from 0.15. It's unlimited, as in chemical vapour deposition, if it's over 30 or if a dose of the precursor by itself still deposits over a quarter as much after 200 to 1,900 s of it, on the shared steps, which lack any traps or routes that this cycle's add. That deposit may then still be changing, by tenfold or more. What one reactant deposits otherwise is named at about that share, and etching is a net loss of the metal. Such rates assume an endless supply of gas. Self-limited growth needn't be saturated, since the cycle may clear the residues that stop a reactant by itself. A window is where growth is self-limited, the metal's share of the deposit is within 9 at.% of the film's, the precursor doesn't go on depositing with its residues, and no foreign solid is named. One is named only if it's favoured at the end of every dose (in unlimited growth, of the precursor's), among the elements and the incomplete set of compounds, nearly all binary, that were calculated. The face also has to hold over one atom a nm² of each of its foreign elements, even if only in whole ligands, so a solid may be favoured within a window too. Of several, the one that gains most for each of its atoms is named, though another may be more stable. All four functionals put every checked deposition from a halide, a carbonyl or RuO4 too far uphill, by about half of its enthalpy's mean size, so a lack of growth, or etching, may be false even where they agree.", "doubt": "In the model all sites are alike, and each fragment and top has the best place that was found, so on this face every site can act as the step's edge, and the terraces have no paths of their own. As the precursor lands, a ligand already lets go of much of its hold on the metal, so its binding includes that, and its first barriers aren't those of the whole molecule. Whether a search finds such a form is partly chance, and can make similar precursors' binding differ by over 2 eV. The precursor's carbon has no sink in the model's main runs, so any that stays shuts the face, and limits the growth by assumption. A lack of deposition by the precursor alone, or a window's upper end, is therefore no sign that it's stable. In the other limit, if its carbon can also become graphite with no barrier, which may be too easy, the precursor alone first goes on depositing at 375 °C in rev-vdW-DF2. Only bare C atoms and chains become graphite, so any other fragments can jam the face, and delay that by over 100 K.", "rev-vdW-DF2": {"outcomes": {"50 to 650 °C": "no growth of Ir, with solid C favoured"}, "°C": [100, 150, 200, 250, 300, 350, 400], "Ir in a cycle": [0, 0, 0, 0, 0, 0, 0], "Ir from the precursor alone, with no sink for its carbon": [0, 0, 0, 0, 0, 0, 0], "Ir from the precursor alone, if its residues can form solids, and its carbon graphite, with no barrier": [0, 0, 0, 0, 0, 0, 1.5], "C left in broken ligands by its first dose": [21, 22, 22, 21, 21, 20, 20], "at_400_°C_where_the_cycles_give_no_growth": {"left_on_each_nm2": {"CCHCHC(C)C*": 3.9}, "most_limiting_step": "None was confirmed. Making CHCHC* → CHC* + CH* ten times faster both ways raises the growth a few cycles later from 2.5e-05 to 0.00017, the most of 4 tried that pile up no residue, but that gain fades. Over the last 20 of 200 more cycles the mean growth is 2.6e-06 with that haste, and 8e-06 without. No other step was followed so long."}}, "r²SCAN+rVV10": {"outcomes": {"50 to 650 °C": "no growth of Ir, with solid C favoured"}, "°C": [100, 150, 200, 250, 300, 350, 400], "Ir in a cycle": [0, 0, 0, 0, 0, 0, 0], "Ir from the precursor alone, with no sink for its carbon": [0, 0, 0, 0, 0, 0, 0], "Ir from the precursor alone, if its residues can form solids, and its carbon graphite, with no barrier": [0, 0, 0, 0, 0, 0, 1.2], "C left in broken ligands by its first dose": [20, 22, 22, 21, 21, 21, 20], "at_400_°C_where_the_cycles_give_no_growth": {"left_on_each_nm2": {"CCHCHC(C)C*": 3.9, "O*": 0.96}, "most_limiting_step": "CH2OH* → CHOH* + H*, in the dose and purge of CH3OH. Its barrier on the bare face is 0.17 eV. Made ten times faster both ways, it raises the growth a few cycles later from 0.00011 to 0.00095, the most of 1 tried that pile up no residue. Over the last 20 of 200 more cycles the mean growth is 0.00013 with that haste, and 4e-05 without."}}, "optB88-vdW": {"outcomes": {"50 to 650 °C": "no growth of Ir, with solid C favoured"}, "°C": [100, 150, 200, 250, 300, 350, 400], "Ir in a cycle": [0, 0, 0, 0, 0, 0, 0], "Ir from the precursor alone, with no sink for its carbon": [0, 0, 0, 0, 0, 0, 0], "Ir from the precursor alone, if its residues can form solids, and its carbon graphite, with no barrier": [0, 0, 0, 0, 0, 0, 0.31], "C left in broken ligands by its first dose": [22, 23, 23, 22, 22, 22, 21], "at_400_°C_where_the_cycles_give_no_growth": {"left_on_each_nm2": {"CCHCHC(C)C*": 3.9}, "most_limiting_step": "None was found within a few cycles, but making CHCHC* → CHC* + CH* ten times faster both ways helps later. Over the last 20 of 200 more cycles the mean growth is 5.2e-06 with that haste, and 2.4e-06 without. No other step was followed so long."}}, "RPBE": {"outcomes": {"50 to 650 °C": "no growth of Ir, with solid C favoured"}, "°C": [100, 150, 200, 250, 300, 350, 400], "Ir in a cycle": [0.0076, 0, 0, 0.0084, 0.0083, 0.0082, 0.0082], "Ir from the precursor alone, with no sink for its carbon": [0, 0.02, 0, 0.0096, 0.0084, 0.0082, 0.0083], "Ir from the precursor alone, if its residues can form solids, and its carbon graphite, with no barrier": [0, 0.02, 0, 0.007, 0.0082, 0.059, 0.41], "still_changing_in_the_last_cycle": "125 to 150 and 200 °C", "C left in broken ligands by its first dose": [12, 12, 11, 11, 9.4, 7.7, 6.4], "at_400_°C_where_the_cycles_give_no_growth": {"left_on_each_nm2": {"C2*": 1.7, "CCHCHC(C)C*": 1.5}, "most_limiting_step": "The face is still slowly filling with C, of which the doses remove less than they bring."}}, "rev-vdW-DF2, if every adsorbate crowds every other": {"50 to 650 °C": "no growth of Ir, with solid C favoured"}}, "one_simulated_cycle": {"about": "Cycle 100 of rev-vdW-DF2's simulation at 400 °C, on each nm². Only the largest amounts are given.", "doses": [{"dose": "Ir(EtCp)(cod)", "gases_given_off_less_taken_up": {}, "left_after_its_purge": {"CCHCHC(C)C*": 3.9}}, {"dose": "CH3OH", "gases_given_off_less_taken_up": {"H2(g)": 0.065, "CH3OH(g)": -0.042, "CO(g)": 0.02, "HCHO(g)": 0.019}, "left_after_its_purge": {"CCHCHC(C)C*": 3.9}}]}, "simulated_window_up_to_400_°C": {"rev-vdW-DF2": "none", "r²SCAN+rVV10": "none", "optB88-vdW": "none", "RPBE": "none", "agreement": "No functional has one.", "rev-vdW-DF2, if every adsorbate crowds every other": "none"}}